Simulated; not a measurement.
{"material": "amorphous SiO₂/largely crystalline HfO₂ with an oxide layer of 75% W and 25% Mo", "family": "dipole layers between amorphous silica and largely crystalline hafnia", "design": {"dopant": "W", "codopant": "Mo", "share": 25}, "added_cations_1e14_per_cm2": {"Mo": 1.81, "W": 5.44}, "method": "Learned potentials made this structure. NEP89 quenched the two films, and PET-MAD relaxed them, and then, with every mass set to 25 u, melted the middle of the stack at 5000 K, held it at 3200 K for 4.5 ps, cooled it to 1400 K in 9 ps and then to 100 K, and relaxed it. r²SCAN at 500 eV (PAW, Γ point, dipole correction) then relaxed it for up to 12 steps, towards 0.12 eV/Å. Atoms tagged 0 stayed where the potentials put them, and those tagged 2 moved as one body. The undoped stacks' and crystalline oxides' values were calculated beforehand in the DFT code, with the same PAW files. A threshold shift is the vacuum step of a blank, which is the same stack with a layer of HfO₂, less this stack's.", "check_against_measurements": "This method missed its check: for six elements, differences between mean shifts were 0.32 V off, where 0.25 was allowed and predicting no change gives 0.44. That supports a large change's direction, and not its size. The other quantities are unchecked. No measured shift was compared for Mo. No measured shift was compared for W.", "limits": "There is no silicon channel, gate metal or fixed charge, and the layer was put at the interface by hand. The potentials have no explicit long-range electrostatics. PET-MAD's energies favour large dipoles more than r²SCAN's do, so it probably exaggerates differences between layers. The slab's free faces can set its gap. The melt's height is fixed by an assumed volume for each oxide, which the added thickness mostly repeats.", "note": "This is one small glass. Its step scatters from glass to glass by 0.6 to 1.2 V, depending on the layer, so only the mean of many is a prediction. A state's shares are as the DFT code divides it among the atoms, and another division would give other shares.", "zero_of_the_shifts": "The blank only adds HfO₂ to HfO₂, which should shift nothing, yet its vacuum step lies 0.26 ± 0.05 V from that of the stack with no layer, for an unknown cause. So the zero of these shifts is unsure by about that much, and those from the blank were mostly more negative than the measured ones. This layer's mean shift is negative from the blank and positive from the stack with no layer, so the calculation doesn't show which way it moves a threshold.", "threshold_shift_of_all_cells_V": {"mean": -0.197, "standard_error": 0.074, "cells": 125, "mean_from_the_stack_with_no_layer": 0.069}, "r2SCAN": {"vacuum_step_hafnia_less_silica_eV": -1.584, "slab_gap_eV": 2.954, "highest_filled_state_shares": {"O": 0.95, "Si": 0.0, "Hf": 0.05, "Mo": 0.0, "W": 0.0}, "lowest_empty_state_shares": {"O": 0.38, "Si": 0.0, "Hf": 0.06, "Mo": 0.05, "W": 0.51}, "threshold_shift_V": -0.273, "largest_force_left_eV_per_angstrom": 0.073, "dopants": {"Mo": {"effective_coordination_number": 3.44, "oxygen_bond_angstrom": 1.761, "share_of_its_oxygens_on_Si": 0.12, "share_of_its_oxygens_on_Hf": 0.25}, "W": {"effective_coordination_number": 5.03, "oxygen_bond_angstrom": 1.869, "share_of_its_oxygens_on_Si": 0.16, "share_of_its_oxygens_on_Hf": 0.66}}, "Si_O_Si_bridges": 43, "oxygens_on_one_Si": 10, "O_O_bonds": 0}, "structure_from_the_learned_potentials": {"cell_angstrom": [10.5, 10.5, 31.0], "elements": "O O Si O Si O O O O O Si Si O O O O O O O Si O O Si O O O O O Si O O O O Si O Si O Si O O Si O O O Si O O O Si O Si Si Si Si Si O O O O O O O O O Si Si Si Si O Si O Si Hf O O O Hf Hf O O O O O O Hf Hf O O O O O O O O O O O O O O O Hf Hf O O Hf Hf O O Hf Hf O O O Hf O O Hf Hf Hf O Hf O O O O O Hf O O Hf Hf O Hf O O O O Hf Hf O O Hf Hf Mo O W W O O W O O O O O O O O O O O O O O W O W O W O O Mo O O O", "tags": "00010011011110000011101100110101000001010110010010111111110011111000000011221221212122212111122122222211211112222122112211212112221121111212111211111111111111111111111111111111", "positions_angstrom": [[3.497, 2.172, 6.354], [4.709, 10.22, 8.681], [0.591, 2.062, 8.716], [7.616, 2.64, 9.387], [2.102, 1.363, 6.364], [1.678, 7.81, 5.256], [0.65, 2.123, 10.358], [8.118, 5.454, 16.594], [9.574, 1.588, 8.372], [8.563, 0.366, 10.506], [6.97, 4.042, 9.805], [9.237, 5.284, 11.459], [5.763, 3.561, 10.741], [1.025, 2.388, 5.699], [9.637, 4.157, 6.447], [4.038, 8.484, 5.908], [7.383, 0.137, 8.323], [5.687, 0.768, 6.514], [5.072, 8.483, 10.51], [3.496, 4.895, 11.437], [10.143, 5.934, 10.274], [10.448, 8.305, 8.989], [4.627, 2.572, 10.173], [7.832, 4.96, 10.748], [1.365, 6.654, 7.637], [8.922, 6.267, 8.068], [8.232, 7.755, 10.313], [2.54, 8.361, 9.783], [2.509, 8.99, 6.014], [8.517, 9.244, 12.538], [2.26, 10.498, 5.489], [3.348, 3.575, 10.447], [4.19, 7.248, 8.285], [8.236, 1.189, 9.191], [9.948, 6.637, 5.722], [6.011, 10.142, 7.656], [7.526, 5.428, 6.027], [4.089, 8.673, 9.268], [5.747, 3.474, 6.429], [4.969, 10.038, 13.224], [4.978, 2.168, 6.969], [8.85, 6.464, 12.523], [9.833, 3.884, 11.967], [4.911, 2.234, 8.612], [9.001, 5.64, 6.576], [6.484, 7.564, 12.39], [5.216, 6.1, 6.389], [1.629, 1.094, 7.913], [0.141, 2.476, 11.881], [0.963, 3.523, 8.076], [5.01, 7.454, 11.758], [9.404, 7.095, 9.388], [5.468, 0.961, 12.59], [8.441, 6.941, 17.1], [8.045, 7.785, 11.961], [4.737, 5.933, 11.246], [2.198, 5.846, 11.337], [1.411, 2.769, 12.837], [6.573, 4.87, 8.482], [2.074, 9.091, 7.567], [7.076, 0.979, 12.557], [4.73, 1.251, 11.131], [9.74, 1.276, 12.543], [4.959, 5.544, 18.858], [8.494, 0.308, 12.105], [6.244, 4.941, 6.875], [4.938, 7.596, 6.917], [1.471, 7.997, 8.562], [6.199, 8.6, 7.189], [1.042, 6.544, 6.038], [1.518, 5.007, 5.754], [0.704, 3.779, 6.474], [9.825, 3.611, 21.638], [1.414, 1.129, 18.41], [6.423, 6.547, 23.928], [9.923, 4.024, 23.739], [6.515, 4.218, 21.342], [8.173, 5.432, 24.221], [8.169, 9.311, 25.674], [8.263, 5.178, 22.022], [6.423, 4.022, 23.737], [8.152, 2.116, 18.441], [2.922, 6.546, 23.93], [7.264, 5.18, 19.613], [4.672, 5.432, 24.22], [1.171, 0.184, 24.206], [8.176, 6.872, 25.741], [8.064, 0.154, 22.077], [9.922, 1.303, 23.92], [2.935, 4.719, 20.423], [10.265, 3.066, 16.937], [6.733, 0.083, 17.532], [4.968, 5.594, 21.718], [4.67, 9.312, 25.678], [4.673, 6.871, 25.744], [1.108, 4.98, 22.178], [6.42, 9.275, 23.725], [4.671, 4.058, 25.69], [9.923, 6.549, 23.919], [4.67, 1.616, 25.735], [9.923, 9.278, 23.723], [6.423, 8.021, 25.311], [1.265, 6.098, 20.514], [4.695, 0.021, 22.114], [2.922, 9.272, 23.724], [2.813, 10.182, 17.76], [9.377, 9.221, 21.542], [1.368, 10.309, 21.956], [4.954, 2.834, 22.019], [1.171, 5.432, 24.219], [9.923, 8.02, 25.306], [1.173, 4.058, 25.691], [1.172, 1.615, 25.737], [6.13, 0.251, 19.896], [2.922, 8.021, 25.311], [2.922, 1.299, 23.919], [2.755, 0.765, 13.372], [6.332, 1.25, 21.588], [9.922, 2.765, 25.318], [6.422, 2.764, 25.317], [7.915, 2.713, 21.648], [10.01, 8.983, 18.068], [8.171, 4.058, 25.693], [1.06, 2.36, 21.895], [2.921, 4.022, 23.735], [4.64, 8.793, 17.6], [8.264, 8.79, 19.518], [4.671, 0.183, 24.205], [1.168, 6.871, 25.741], [6.422, 1.299, 23.922], [8.654, 6.532, 20.349], [2.971, 3.305, 21.775], [8.172, 1.616, 25.739], [3.21, 9.249, 21.586], [9.459, 6.868, 18.396], [6.036, 2.701, 19.849], [4.345, 1.183, 18.032], [1.171, 9.31, 25.677], [6.504, 4.923, 17.625], [8.172, 0.186, 24.205], [6.871, 7.305, 17.726], [0.001, 7.598, 20.761], [6.382, 9.05, 18.881], [2.922, 2.765, 25.315], [1.664, 7.248, 12.527], [10.376, 2.309, 19.905], [3.288, 9.623, 14.068], [1.277, 1.023, 20.376], [3.818, 7.988, 15.14], [9.03, 8.259, 16.432], [3.072, 2.648, 13.696], [2.636, 9.908, 19.809], [4.979, 8.08, 20.216], [9.693, 0.293, 17.157], [6.484, 8.262, 15.236], [2.801, 7.301, 21.487], [2.809, 2.884, 15.345], [3.193, 10.345, 15.716], [2.637, 6.745, 19.095], [3.68, 7.897, 12.645], [8.134, 7.773, 21.799], [4.902, 2.123, 13.586], [2.942, 1.776, 20.441], [10.362, 10.204, 19.895], [5.287, 5.814, 16.236], [4.111, 6.412, 20.141], [0.987, 6.313, 13.751], [6.049, 1.617, 18.284], [6.094, 3.042, 17.129], [5.223, 7.632, 16.18], [0.428, 8.016, 11.676], [1.37, 8.898, 17.54], [9.859, 1.858, 18.021], [3.561, 4.308, 12.967], [1.705, 8.905, 13.743], [10.079, 4.976, 20.165]]}, "structure_after_r2SCAN": {"cell_angstrom": [10.5, 10.5, 31.0], "elements": "O O Si O Si O O O O O Si Si O O O O O O O Si O O Si O O O O O Si O O O O Si O Si O Si O O Si O O O Si O O O Si O Si Si Si Si Si O O O O O O O O O Si Si Si Si O Si O Si Hf O O O Hf Hf O O O O O O Hf Hf O O O O O O O O O O O O O O O Hf Hf O O Hf Hf O O Hf Hf O O O Hf O O Hf Hf Hf O Hf O O O O O Hf O O Hf Hf O Hf O O O O Hf Hf O O Hf Hf Mo O W W O O W O O O O O O O O O O O O O O W O W O W O O Mo O O O", "tags": "00010011011110000011101100110101000001010110010010111111110011111000000011221221212122212111122122222211211112222122112211212112221121111212111211111111111111111111111111111111", "positions_angstrom": [[3.497, 2.172, 6.354], [4.709, 10.22, 8.681], [0.591, 2.062, 8.716], [7.583, 2.613, 9.382], [2.102, 1.363, 6.364], [1.678, 7.81, 5.256], [0.702, 2.102, 10.346], [9.397, 5.426, 16.56], [9.574, 1.588, 8.372], [8.647, 0.334, 10.462], [7.01, 4.045, 9.798], [9.379, 5.259, 11.45], [5.792, 3.599, 10.735], [1.025, 2.388, 5.699], [9.637, 4.157, 6.447], [4.038, 8.484, 5.908], [7.383, 0.137, 8.323], [5.687, 0.768, 6.514], [5.063, 8.438, 10.532], [3.522, 4.854, 11.561], [10.251, 5.982, 10.279], [10.448, 8.305, 8.989], [4.64, 2.62, 10.167], [7.996, 4.863, 10.718], [1.365, 6.654, 7.637], [8.922, 6.267, 8.068], [8.264, 7.713, 10.315], [2.539, 8.344, 9.782], [2.509, 8.99, 6.014], [8.564, 9.23, 12.499], [2.26, 10.498, 5.489], [3.361, 3.62, 10.465], [4.19, 7.248, 8.285], [8.236, 1.189, 9.191], [9.948, 6.637, 5.722], [6.011, 10.142, 7.656], [7.526, 5.428, 6.027], [4.088, 8.657, 9.28], [5.747, 3.474, 6.429], [5.225, 9.956, 13.082], [4.978, 2.168, 6.969], [8.954, 6.44, 12.502], [10.054, 3.899, 11.988], [4.911, 2.234, 8.612], [9.001, 5.64, 6.576], [6.567, 7.486, 12.385], [5.216, 6.1, 6.389], [1.629, 1.094, 7.913], [0.253, 2.428, 11.884], [0.963, 3.523, 8.076], [5.077, 7.41, 11.783], [9.436, 7.08, 9.377], [5.593, 0.942, 12.528], [9.756, 6.891, 17.117], [8.116, 7.75, 11.96], [4.744, 5.897, 11.296], [2.234, 5.82, 11.702], [1.565, 2.51, 12.828], [6.573, 4.87, 8.482], [2.074, 9.091, 7.567], [7.188, 1.036, 12.45], [4.748, 1.306, 11.149], [9.81, 1.255, 12.521], [6.375, 5.55, 18.973], [8.581, 0.291, 12.057], [6.244, 4.941, 6.875], [4.938, 7.596, 6.917], [1.471, 7.997, 8.562], [6.199, 8.6, 7.189], [1.042, 6.544, 6.038], [1.518, 5.007, 5.754], [0.704, 3.779, 6.474], [11.239, 3.55, 21.755], [2.778, 1.08, 18.554], [7.859, 6.468, 24.038], [11.359, 3.944, 23.848], [7.932, 4.108, 21.444], [9.609, 5.352, 24.33], [9.605, 9.231, 25.784], [9.668, 5.078, 22.116], [7.859, 3.943, 23.846], [9.507, 1.717, 18.788], [4.359, 6.467, 24.039], [8.644, 5.068, 19.68], [6.108, 5.353, 24.33], [2.607, 0.105, 24.316], [9.612, 6.792, 25.85], [9.49, 0.045, 22.175], [11.358, 1.224, 24.03], [4.345, 4.646, 20.56], [11.343, 2.918, 17.159], [8.064, -0.048, 17.608], [6.379, 5.507, 21.831], [6.106, 9.232, 25.788], [6.109, 6.792, 25.853], [2.494, 4.943, 22.278], [7.856, 9.195, 23.834], [6.107, 3.978, 25.799], [11.359, 6.47, 24.028], [6.106, 1.536, 25.844], [11.359, 9.198, 23.832], [7.859, 7.942, 25.42], [2.649, 6.035, 20.591], [6.113, -0.052, 22.227], [4.359, 9.193, 23.834], [4.128, 10.105, 17.914], [10.816, 9.126, 21.663], [2.775, 10.224, 22.083], [6.376, 2.736, 22.154], [2.608, 5.352, 24.329], [11.359, 7.94, 25.415], [2.609, 3.979, 25.801], [2.608, 1.536, 25.847], [7.488, 0.112, 19.994], [4.359, 7.941, 25.421], [4.358, 1.219, 24.028], [2.945, 0.482, 13.647], [7.767, 1.126, 21.67], [11.359, 2.686, 25.428], [7.858, 2.685, 25.426], [9.337, 2.624, 21.759], [11.385, 8.799, 18.272], [9.607, 3.978, 25.802], [2.503, 2.276, 22.065], [4.357, 3.943, 23.845], [5.92, 8.717, 17.638], [9.581, 8.645, 19.649], [6.107, 0.103, 24.314], [2.604, 6.791, 25.85], [7.858, 1.22, 24.032], [10.028, 6.424, 20.411], [4.424, 3.221, 21.897], [9.608, 1.536, 25.848], [4.651, 9.155, 21.697], [10.746, 6.718, 18.428], [7.412, 2.575, 19.991], [5.728, 1.099, 18.116], [2.607, 9.231, 25.786], [7.834, 4.914, 17.647], [9.608, 0.106, 24.315], [8.191, 7.233, 17.75], [1.398, 7.584, 20.619], [7.735, 8.933, 18.926], [4.358, 2.685, 25.424], [1.793, 7.175, 12.996], [11.789, 2.256, 20.079], [3.794, 9.452, 14.262], [2.685, 0.971, 20.544], [4.936, 7.954, 15.141], [10.401, 8.224, 16.548], [3.198, 2.442, 13.739], [4.027, 9.867, 19.968], [6.328, 8.027, 20.34], [11.134, 0.12, 17.31], [7.648, 8.196, 15.243], [4.16, 7.224, 21.596], [2.957, 2.765, 15.371], [4.124, 10.24, 15.847], [4.038, 6.627, 19.192], [3.855, 7.833, 12.807], [9.666, 7.632, 21.955], [5.035, 1.988, 13.642], [4.335, 1.743, 20.515], [11.721, 10.188, 20.014], [6.489, 5.78, 16.332], [5.492, 6.329, 20.274], [0.958, 6.218, 14.098], [7.442, 1.499, 18.41], [7.601, 2.955, 17.305], [6.356, 7.592, 16.163], [0.678, 8.117, 12.162], [2.755, 8.739, 17.802], [11.198, 1.647, 18.235], [3.68, 4.116, 13.016], [2.257, 8.538, 14.432], [11.477, 4.91, 20.263]]}, "run_times": ["melt and quench of 2 cells with the learned potential PET-MAD, 64 runs (176 atoms): 2,081 to 5,469 s each on 4 vCPUs (AMD EPYC, Intel Xeon).", "r²SCAN relaxation, 127 runs (176 atoms): 154 to 815 s each on 16 vCPUs (AMD EPYC, Intel Xeon).", "HSE06 single point, 4 runs (176 atoms): 682 to 804 s each on 16 vCPUs (AMD EPYC, Intel Xeon)."]}